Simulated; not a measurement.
{"title": "H• breaking the Ge–Ge back bond of (*Ge)₂GeCl₂, on Ge(100)-(2×1), with one Cl on each dimer atom (after 1 Cl₂)", "sort": "a radical's attack on a back bond", "process": "chemical etching, by neutral molecules or atoms in a vacuum, with no ions, light or solvent", "equation": "(*Ge)₂GeCl₂ + H(g) → (*Ge)GeHCl₂ + *Ge•", "notation": "A star marks an atom that is bound to the rest of the solid, a dot a dangling bond, and (g) one molecule or atom in the gas.", "surface": "Ge(100)-(2×1), with one Cl on each dimer atom. The surface had already been through (*Ge)₂(*GeCl)GeCl + Cl₂(g) → (*Ge)₂GeCl₂ + *GeCl₂. Each earlier step gave the lowest such product that a search found, whatever its barrier.", "molecules": ["H, hydrogen atom"], "series": [{"series": "A radical breaks one of a surface atom's bonds (the surface: Ge(100)-(2×1), with one Cl on each dimer atom; the site: 1; the bond: to *Ge (a back bond); the atom's end groups: Cl₂; the atom's bonds to the solid: 2; the atom that the radical attacks: the reacting one; the earlier steps: 1 × Cl₂)", "what_changes": "the etchant", "here": "H"}, {"series": "A radical breaks one of a surface atom's bonds (the etchant: H; the atom's end groups: Cl₂; the atom's bonds to the solid: 2; the atom that the radical attacks: the reacting one; the earlier steps: 1 × Cl₂; the kind of bond: one to the solid)", "what_changes": "the surface and its site, and where an atom has unlike bonds the one that breaks", "here": "Ge(100)-(2×1), with one Cl on each dimer atom; site 1; (*Ge)₂GeCl₂; bond to *Ge (a back bond)"}, {"series": "A radical breaks one of a surface atom's bonds (the etchant: H; the surface: Ge(100)-(2×1), with one Cl on each dimer atom; the site: 1; the atom's end groups at first: Cl; the atom that the radical attacks: the reacting one; the kind of bond: one to the solid; the earlier steps' gas: Cl₂)", "what_changes": "the number of earlier steps on that atom, and where an atom has unlike bonds the one that breaks", "here": "1, (*Ge)₂GeCl₂, bond to *Ge (a back bond)"}, {"series": "A radical breaks one of a surface atom's bonds (the etchant: H; the surface: Ge(100)-(2×1), with one X on each dimer atom; the site: 1; the bond: to *Ge (a back bond); the atom's end groups: X₂; the atom's bonds to the solid: 2; the atom that the radical attacks: the reacting one; the earlier steps: 1 × X₂)", "what_changes": "the halogen X", "here": "Cl"}], "method": {"slab": "The slab was cut from the bulk crystal, with 7 atomic layers and an H-capped back. The lowest 2 layers and their H are held. For this record DFT relaxed all but the 32 held atoms of the slab's 82 (Ge₅₆H₁₆Cl₁₀), in a periodic cell of 11.31 by 11.31 Å at 90° (1.28 nm²) that is 27.5 Å high.", "dft": "Plane-wave PAW DFT, with a cutoff of 510 eV (around which the plane waves fade out), a 2×2 mesh of k-points shifted from Γ by 0.5 and 0.5 of a step, Gaussian smearing of 0.01 eV and a dipole correction. Each gas is one molecule in a box, at the same cutoff. Structures were converged on r²SCAN+rVV10's own forces, to 0.03 eV/Å unless a doubt says otherwise, by our optimiser, in which a learned potential only chooses the next point. Each energy is then a single point with a search for lower electronic states, magnetic ones included. The values in HSE06-D3(BJ), rev-vdW-DF2 and RPBE are such single points on r²SCAN+rVV10's structures, and not those methods' own minima or saddles. RPBE has no dispersion term, so can put a state that dispersion binds, as it does a large adsorbed molecule, far too high.", "search": "Paths were searched with the potential PET-MAD (PET-MAD-S 1.6, learned from r²SCAN without spin), with D3(BJ) added. From 2 choices of reacting atoms it relaxed 80 poses with the bonds half made, tried to climb from 12 of them to saddles, and drove the bonds from 26 other starts, and found 0 paths. The lowest paths, if any, were then tried in DFT. A lower path, or another reaction altogether, may exist. Any barrier between the gas and the path's start wasn't searched for in DFT. Beside those counts, a second search from 31 new starts, with another learned potential, offered DFT no further path. Paths that begin after some other reaction were refused. The lowest product was also sought by a second search, from new starts. Products with no other broken bond were also sought from every side of the bond. The searches for paths gave DFT none of this step. In a further try DFT led the etchant to the bond along 5 open lines, which PET-MAD had helped to choose. On a line, one of the etchant's atoms was held near points 0.2 Å apart while the rest relaxed roughly, and was then let go. Saddles were sought freely from the humps of any line that ended as asked. Of 5 starts, 3 gave the step's new bonds with no other change, and 2 took the etchant to another atom or bond. The path that is given came from that try.", "zero_point_terms": "They are harmonic, from the vibrations of 9 atoms at and around the reacting bonds, with all the others held.", "warnings": "The optimiser's points go through the program's interface for dynamics, which can warn of a trajectory's energy whenever the search jumps to an unrelated structure. A real change of electronic state at a given structure shows against its single point, and is then listed as a doubt."}, "known_errors": ["For five abstractions of H from silanes and germane by H or Br atoms in the gas, whose measured activation energies are 0.03 to 0.22 eV, r²SCAN+rVV10 and HSE06-D3(BJ) gave no barrier, and CCSD(T) on r²SCAN+rVV10's paths was 67% too low, so all missed our mark. The highest step of one atom's removal didn't predict the measured activation energies of eight whole etches of Si and SiO₂, and missed our mark. Three of those, all by halogens or their atoms, had a stage for which no path to a stable product was found, and the other five were off by 0.8 eV on average (about 80%).", "In a random 44 steps with a whole barrier, a harder search from another seed moved that by a mean 0.04 eV (3%), and lowered no highest saddle by over 0.05 eV, but in two it found only a barrier 0.3 or 0.5 eV (5 or 48%) higher. Of eight with a partial or stray path, it lowered one by 1.05 eV (75% of those barriers' mean). Of 11 with no barrier, it gave a saddle in one. ", "Energies are electronic ones, extrapolated to no smearing, with no zero-point, thermal or entropy terms and no spin–orbit coupling. They hold for this slab and coverage, and the slab's size wasn't varied for this case.", "A surface that earlier steps prepared may not be in its lowest form. "], "doubts": ["Semilocal DFT spreads an unpaired electron too widely, which usually lowers a radical's barriers, and can remove them.", "Some of these results are doubtful; see the notes after them."], "reacting_bonds": {"mechanism_searched": "The radical binds to the reacting Ge atom, and the bond parts. An attack on the bond's other atom is another step.", "site_and_mechanism": "directly", "bonds_to_form": ["Ge49–H83"], "bonds_to_break": ["Ge49–Ge42"]}, "outcome": "No barrier was found along this path. DFT followed it to the reacted state. It starts 0.07 eV below the reactants apart, with the gas's nearest atom 3.0 Å from one of the surface's. The etchant was led in along one line, and was let go 1.9 Å from the atom at which it was aimed. From any point to a later one the energy rose by no more than 0.01 eV. A free etchant may well be drawn to another atom first.", "values": [{"quantity": "barrier from the path's start to its end", "definition": "No saddle was found, in r²SCAN+rVV10. The other methods didn't test that.", "eV": {"r²SCAN+rVV10": 0.0}}, {"quantity": "reaction energy", "definition": "The energy of the path's end less that of the reactants apart. It's negative where the step releases energy. The product is the minimum in which this path ends, and may not be the lowest.", "eV": {"r²SCAN+rVV10": -1.97, "HSE06-D3(BJ)": -1.9}, "zero_point_term_to_add_eV": {"r²SCAN+rVV10": 0.2}}, {"quantity": "reaction energy to the lowest product found", "definition": "The same equation's energy, to the lowest product of a separate search over sites and conformers, which a learned potential proposed and DFT relaxed. No path to that product was calculated. This case's series take this value. Its route or site: directly. In it Ge42 is bonded to Ge37, Ge50 and Ge34; Ge49 is bonded to H83, Cl73, Cl81 and Ge41; H83 is bonded to Ge49.", "eV": {"r²SCAN+rVV10": -2.04, "HSE06-D3(BJ)": -1.94, "RPBE": -1.99}}], "states": {"about": "All of these are r²SCAN+rVV10's, unless a key names another method. An atom's number is its place in the cell, and a bonded neighbour is any atom within about 1.3 times the sum of the covalent radii, which at a saddle can be a mere contact. Energies count from the surface before the step, with any arriving gas far away. Stiff vibrations are the harmonic ones above 1300 cm⁻¹, of the atoms around the reacting bonds alone. Bader's charges are left out where their basins were doubtful, and on a slab with covalent bonds between like atoms, where their signs can mislead. Löwdin's are on another scale, and are too positive by the electrons that their orbitals miss, as their mean shows. Atoms' moments are Hirshfeld's. A slab's gap and edges are those of the whole thin slab at its k-points, surface states and underside included, so they aren't the material's own. Those points omit Γ, so they can overstate even the slab's gap, and serve only to compare states. The dipole is the whole cell's, and is positive where its positive end is on top.", "in_order": [{"state": "the surface before the step", "is": "a minimum", "lengths_Å": {"Ge49–Ge42": 2.41}, "bonded_neighbours_Å": {"Ge42": "Ge49 2.41, Ge34 2.42, Ge37 2.45, Ge50 2.46", "Ge49": "Cl73 2.14, Cl81 2.22, Ge42 2.41, Ge41 2.51"}, "loewdin_charges_e": {"Ge42": -0.02, "Ge49": 0.54, "mean of all atoms": 0.03}, "gap_eV": {"r²SCAN+rVV10": 1.29, "HSE06-D3(BJ)": 1.71}, "band_edges_from_the_vacuum_eV": {"r²SCAN+rVV10": {"highest_filled": -6.42, "lowest_empty": -5.13}, "HSE06-D3(BJ)": {"highest_filled": -6.68, "lowest_empty": -4.97}}, "dipole_e_Å": -1.14}, {"state": "the arriving gas", "is": "an atom of H", "bonded_neighbours_Å": {"H83": "none"}, "loewdin_charges_e": {"H83": 0.0, "mean of all atoms": 0.0}, "moments_muB": {"molecule": 1.0, "H83": 1.0}}, {"state": "the path's start", "is": "no minimum, but the outer end of the line along which the etchant was led", "energy_eV": -0.07, "lengths_Å": {"Ge49–H83": 4.03, "Ge49–Ge42": 2.41}}, {"state": "the path's end", "is": "a minimum", "energy_eV": -1.97, "lengths_Å": {"Ge49–H83": 1.54, "Ge49–Ge42": 3.16}, "stiff_vibrations_per_cm": [2034], "bonded_neighbours_Å": {"Ge42": "Ge37 2.44, Ge50 2.46, Ge34 2.46", "Ge49": "H83 1.54, Cl81 2.14, Cl73 2.19, Ge41 2.46", "H83": "Ge49 1.54"}, "loewdin_charges_e": {"Ge42": 0.0, "Ge49": 0.6, "H83": -0.08, "mean of all atoms": 0.03}, "moments_muB": {"cell": 1.0, "Ge42": 0.4}, "gap_eV": {"r²SCAN+rVV10": 0.31, "HSE06-D3(BJ)": 0.61}, "dipole_e_Å": -1.16}]}, "structures": {"about": "Positions in Å of the reacting groups and the atoms that hold them, with the vacuum along +z. The minima and saddles are r²SCAN+rVV10's. The slab is periodic in its plane, so two bonded atoms may be printed a cell apart.", "the path's start": "Ge34 5.61 8.57 12.58; Ge37 8.42 5.69 12.50; Ge41 4.45 4.14 14.09; Ge42 7.14 7.23 13.90; Ge49 5.92 5.74 15.35; Ge50 9.02 8.09 15.24; Cl73 4.39 6.60 16.56; Cl81 7.58 5.66 16.83; H83 5.97 8.00 18.69", "the path's end": "Ge34 5.67 8.48 12.63; Ge37 8.44 5.67 12.48; Ge41 4.31 4.17 14.12; Ge42 7.07 7.00 14.01; Ge49 4.59 6.03 15.72; Ge50 8.95 7.98 15.25; Cl73 2.69 5.53 16.69; Cl81 5.85 6.59 17.35; H83 4.28 7.34 14.98"}, "notes_on_the_results": {"doubts": ["The layer is crowded, with a Cl of the reacting atom 2.97 Å from another atom's, and the energies include that strain or its relief.", "The program warned of the electronic state or energy of the lowest product (changed spin).", "The program warned of the electronic state or energy of the path's end (changed spin)."]}, "run_times": ["search for the lowest product with the learned potential PET-MAD and D3(BJ), 2 runs (82 to 83 atoms): 235 to 240 s each on 16 vCPUs (AMD EPYC).", "r²SCAN+rVV10 relaxation, with the learned potential PET-MAD choosing the steps, 15 runs (80 to 83 atoms): 44 to 832 s each on 16 vCPUs (AMD EPYC, Intel Xeon).", "r²SCAN+rVV10 single point, with a search for lower electronic states, 20 runs (80 to 83 atoms): 87 to 1,242 s each on 16 vCPUs (AMD EPYC, Intel Xeon).", "r²SCAN+rVV10 relaxation of a molecule in the DFT code, with the learned potential PET-MAD choosing the steps, 2 runs (1 to 2 atoms): 10 to 36 s each on 8 vCPUs (AMD EPYC).", "r²SCAN+rVV10 single point of a molecule in the DFT code, with a search for lower electronic states, 2 runs (1 to 2 atoms): 13 to 39 s each on 8 vCPUs (AMD EPYC).", "relaxations with the learned potential PET-MAD and D3(BJ) (82 atoms): 156 s on 8 vCPUs (AMD EPYC).", "search for the step's paths with the learned potential PET-MAD and D3(BJ), 2 runs (83 atoms): 2,279 to 3,770 s each on 16 vCPUs (AMD EPYC).", "starts for a second search with the learned potential PET-MAD and D3(BJ), 2 runs (83 atoms): 225 to 256 s each on 8 vCPUs (AMD EPYC).", "searches for saddles and their ends with a learned potential, and not DFT, 2 runs (83 atoms): 23 to 52 s each on one shared H100.", "rev-vdW-DF2 single point of a molecule in the DFT code, with a search for lower electronic states (1 atoms): 11 s on 8 vCPUs (AMD EPYC).", "RPBE single point of a molecule in the DFT code, with a search for lower electronic states (1 atoms): 8 s on 8 vCPUs (AMD EPYC).", "HSE06-D3(BJ) single point of a molecule in the DFT code, with a search for lower electronic states (1 atoms): 8 s on 8 vCPUs (AMD EPYC).", "rev-vdW-DF2 single point, with a search for lower electronic states, 5 runs (82 to 83 atoms): 107 to 217 s each on 16 vCPUs (AMD EPYC).", "RPBE single point, with a search for lower electronic states, 5 runs (82 to 83 atoms): 56 to 208 s each on 16 vCPUs (AMD EPYC, Intel Xeon).", "HSE06-D3(BJ) single point, with a search for lower electronic states, 3 runs (82 to 83 atoms): 19 to 25 s each on one H200.", "r²SCAN+rVV10 force constants by finite differences in the DFT code, 8 runs (82 to 83 atoms): 521 to 3,827 s each on 16 vCPUs (AMD EPYC, Intel Xeon).", "r²SCAN+rVV10 force constants by finite differences in the DFT code (1 atoms): 29 s on 8 vCPUs (AMD EPYC).", "single points on a second search's paths with the learned potential PET-MAD and D3(BJ) (83 atoms): 55 s on 4 vCPUs (Intel Xeon).", "r²SCAN+rVV10 search for saddles and their ends in the DFT code, with the learned potential PET-MAD choosing the steps (83 atoms): 10,351 s on 16 vCPUs (Intel Xeon).", "rev-vdW-DF2 single points on 3 structures in the DFT code, with a search for lower electronic states (83 atoms): 715 s on 16 vCPUs (AMD EPYC).", "RPBE single points on 3 structures in the DFT code, with a search for lower electronic states (83 atoms): 398 s on 16 vCPUs (Intel Xeon).", "HSE06-D3(BJ) single points on 3 structures in the DFT code, with a search for lower electronic states (83 atoms): 75 s on one H100.", "single points of a molecule or a capped cluster in HSE06-D3(BJ), ωB97M-V, r²SCAN+rVV10, in a triple-zeta basis, in the DFT code, 5 runs (1 to 28 atoms): 4 to 137 s each on 8 vCPUs (AMD EPYC, Intel Xeon).", "search for open lines to the bond with the learned potential PET-MAD and D3(BJ) (83 atoms): 438 s on 16 vCPUs (AMD EPYC).", "r²SCAN+rVV10 search for a direct attack in the DFT code, with the learned potential PET-MAD choosing the steps, 5 runs (83 atoms): 1,132 to 6,716 s each on 16 vCPUs (AMD EPYC, Intel Xeon).", "first guesses at the step's saddles with the learned potential PET-MAD and D3(BJ) (83 atoms): 251 s on 16 vCPUs (AMD EPYC).", "relaxations with a learned potential, and not DFT (83 atoms): 21 s on one shared H100.", "checks of the proposed structures with the learned potential PET-MAD and D3(BJ) (83 atoms): 18 s on 8 vCPUs (AMD EPYC).", "search for an intact product with the learned potential PET-MAD and D3(BJ) (83 atoms): 437 s on 16 vCPUs (AMD EPYC).", "HSE06-D3(BJ) single point, with a search for lower electronic states, 2 runs (83 atoms): 366 to 936 s each on 32 vCPUs (AMD EPYC, Intel Xeon)."]}